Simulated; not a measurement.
{"series": "Guests making the same hops into vacancies of amorphous MoN, in which only the guest changes", "guest": "B", "host": "amorphous MoN", "what": "One B atom on a site of Mo, hopping into a vacancy of that site's element beside it. A real glass needn't diffuse by vacancies, which can close up, above all when it's warm.", "method": "Plane-wave PAW DFT in our DFT code, in neutral cells at the host's own lattice, with a Gaussian smearing of 0.1 eV and no vibrational terms. r²SCAN relaxed the atoms to about 0.025 eV/Å, and ran climbing-image elastic bands to 0.06, at the one k-point (¼, ¼, ¼) and without the program's default test that a top has only one unstable direction. Its energies are single points with a search for lower electronic states, on a shifted 2×2×2 mesh, with a smooth cutoff centred on 510 eV, and are extrapolated to no smearing. PBEsol and RPBE have the same structures, scaled to the host's volume in that functional, with no relaxation or search of their own, so a very low barrier can come out negative. They start from r²SCAN's state, or for a foreign guest from V to Ni afresh, with a moment on it.", "search": "The learned potential PET-MAD-S 1.6 tried 24 random vacancies, each with up to three of its nearest like atoms. 24 stayed open at both ends of a hop with a barrier, and each took its easiest such hop. r²SCAN ran 12 of them for the host's own atom, and these are among those that it confirmed. So they aren't a fair sample of all its sites, and probably favour that atom over a guest. A guest starts from that atom's band. The potential also relaxed three bowed paths for it, and r²SCAN ran the lowest that went another way, if that was about as low. Other neighbours' hops, and the vacancy's way back round the guest, weren't tried.", "definitions": "The substitution energy is that of exchanging a host atom for the guest, with both elements as reservoirs. It and the binding count from any lower state to which the host relaxed once its atom was put back (host_settled_by_eV). A vacancy's formation energy is against its own element too. The binding is positive where the guest makes the vacancy cheaper to form. The barrier is the path's top over its start. The activation over the host's own atom is the guest's barrier, less that atom's on the same hop and less the binding. An element's reference is its crystal, relaxed in each functional: α-rhombohedral B; body-centred cubic Mo. A rate is (kT/h) exp(−barrier/kT), with that prefactor assumed, for a guest that is already at the start. It ignores the hop back, and so is no rate of diffusion. Neighbours lie within 0.45 Å of the sum of the two covalent radii. Charges and volumes are Bader's, and are null where the program warned of unstable basins at or beside the guest, and for Be, whose charges proved erratic. Moments are Hirshfeld's, and in a host that is otherwise no magnet a small one on the cell alone may be an artefact. atoms_near lists those within 3.6 Å of the guest, by their x, y and z from it in Å. band is at the one k-point, and gives each image's distance of the guest from its start in Å, and its energy in eV. Of the other bands, an unfinished one was usually stopped as too high, so its top is no saddle, and one to no well ends under 0.05 eV below its top. band's_warnings are the program's own codes. estimated_change_at_a_relaxed_volume_eV comes from the pressures and the bulk modulus, and isn't included in any value.", "lab_check": "This sort of host hasn't been checked. In metallic glasses, changes between guests in the main method's mean activation over the host's own atom missed those in measured activation energies of diffusion by 105% of their size.", "known_errors": "Sites differ, and one guest's barriers in one host scatter by a median 60% of their mean. A missed path leaves a barrier too high. Twice as many bowed paths from another seed moved 48 barriers by a mean of 0.000 eV (0.0% of their mean size). Going from the one k-point to the mesh moved 1309 barriers of voids and vacancies by a mean of 0.05 eV (5% of their mean size), and a 3×3×3 mesh then moved 16 voids' barriers by a mean of 0.02 eV (1% of their mean size). VASP's r²SCAN, on the same structures, differed from 23 barriers by a mean of 0.005 eV (0.5% of their mean size). The test of a top's order left 13 voids' barriers unchanged, 12 of them in metallic glasses. Three more, in trial cells of nitrides, gave no comparison, as the repeat found a lower start. No larger cell was tried.", "the_host": {"cells": "3 periodic cells with no surface, chosen from four or five for a low energy and no strong Bragg peak, though so small a cell can be partly ordered or demixed. Learned potentials quenched them from the melt (NEP89, under 1 GPa, at about 400 K/ps; PET-MAD-S 1.6 at about 200 K/ps), with springs to keep hot anions from pairing. The learned PET-MAD-S 1.6 annealed each briefly and kept whichever of 430 or more local disturbances, swaps of unlike atoms among them, lowered it, and r²SCAN relaxed it to about zero stress. Such a glass can still settle further, and a deposited film can be more porous, less pure or crystalline.", "atoms_in_a_cell": {"Mo": 56, "N": 56}, "in_r²SCAN_without_spin": {"density_g_cm3": 7.95, "one_cell's_rough_bulk_modulus_GPa": 240, "states_at_the_Fermi_level_per_eV_and_atom": 0.39, "mean_Bader_charges_e": {"Mo": 1.4, "N": -1.4}}}, "over_the_hops": {"on_Mo_sites": {"substitution_energy_eV": {"count": 4, "mean": {"r²SCAN": 0.92, "PBEsol": 1.11, "RPBE": 0.75}, "r²SCAN's_range": [0.18, 1.37], "r²SCAN's_standard_error": 0.27, "methods'_agreement_beyond_0.05_eV": {"on_each_member's_sign": {"agree": 4, "disagree": 0}, "on_each_pair's_order": {"agree": 5, "disagree": 1}}}, "activation_over_the_host's_own_atom_eV": {"count": 1, "mean": {"r²SCAN": -0.16, "PBEsol": -0.22, "RPBE": -0.06}, "methods'_agreement_beyond_0.05_eV": {"on_each_member's_sign": {"agree": 1, "disagree": 0}}}}}, "hops": [{"hop": 1, "cell": 1, "between_sites_of": "Mo", "doubts": ["Some of these results are doubtful; see the notes after them."], "substitution_energy_eV": {"r²SCAN": 1.28, "PBEsol": 1.51, "RPBE": 1.11}, "activation_over_the_host's_own_atom_eV": {"r²SCAN": -0.16, "PBEsol": -0.22, "RPBE": -0.06}, "barrier_of_the_host's_own_atom_eV": {"r²SCAN": 0.97, "PBEsol": 1.08, "RPBE": 1.12}, "vacancy's_formation_energy_with_no_guest_eV": {"PBEsol": 2.92, "RPBE": 2.32}, "in_r²SCAN": {"with_no_vacancy": {"distance_from_the_site_Å": 0.8, "neighbours": {"Mo": {"count": 3, "shortest_Å": 2.46, "mean_Å": 2.54}, "N": {"count": 3, "shortest_Å": 1.45, "mean_Å": 1.46}}, "charge_e": 2.22, "volume_Å³": 2.0, "moment_μB": 0.0}, "at_the_start": {"neighbours": {"Mo": {"count": 2, "shortest_Å": 2.52, "mean_Å": 2.56}, "N": {"count": 3, "shortest_Å": 1.44, "mean_Å": 1.46}}, "charge_e": 2.24, "volume_Å³": 2.0, "moment_μB": 0.0, "atoms_near": "N 0.17 0.02 1.43; N -1.19 -0.72 -0.45; N 1.20 0.26 -0.84; Mo 2.23 0.25 1.14; Mo -1.11 -1.85 1.45; Mo -0.55 -2.24 -1.65; N 0.27 -2.94 0.21; Mo 0.52 0.79 -2.85; Mo -2.05 0.03 -2.19; N 0.53 2.94 -0.50; Mo -2.94 0.75 0.37; Mo 0.23 1.40 2.91; N -2.43 -0.46 2.12; Mo -1.18 2.65 -1.55; Mo 2.37 2.06 -1.02; Mo 2.66 -0.98 -1.80"}, "at_the_top": {"neighbours": {"Mo": {"count": 4, "shortest_Å": 2.15, "mean_Å": 2.34}, "N": {"count": 2, "shortest_Å": 1.44, "mean_Å": 1.71}}, "charge_e": 0.71, "volume_Å³": 6.7, "moment_μB": 0.0}, "moving_most_across_the_top": "N, 2.0 Å from the guest", "jump_Å": 3.39, "neighbours_left_behind": 5, "other_atoms_that_moved_over_1_Å": [], "band": [[0.0, 0.0], [0.6, 1.2], [1.1, 0.84], [1.2, 1.08], [1.8, 1.27], [1.8, 1.79], [1.9, 1.27], [2.5, 0.99], [2.9, 0.31], [3.3, -0.23], [3.4, 0.01]], "band's_warnings": ["neb_end_point"], "other_bands'_tops_eV": ["2.14"], "moved_with_spin": false, "rise_in_the_cell's_pressure_from_start_to_top_GPa": -0.33, "estimated_change_at_a_relaxed_volume_eV": {"barrier": -0.02}}, "notes_on_the_results": {"doubts": ["The motion across the top is chiefly that of other atoms, so the barrier of the hopping atom's own step may differ."]}}, {"hop": 2, "cell": 1, "between_sites_of": "Mo", "left_the_site": "With no vacancy beside it, the guest slid 1.2 Å off the site.", "no_binding": "The guest's places with and without the vacancy are 1.7 Å apart, so the difference between two sites might count as binding.", "doubts": ["At the start, the guest lies over 1 Å from its place in the hop of the host's own atom."], "substitution_energy_eV": {"r²SCAN": 0.18, "PBEsol": 0.47, "RPBE": 0.08}, "barrier_of_the_host's_own_atom_eV": {"r²SCAN": 1.17, "PBEsol": 1.1, "RPBE": 1.17}, "vacancy's_formation_energy_with_no_guest_eV": {"r²SCAN": 1.93, "PBEsol": 2.22, "RPBE": 1.52}, "in_r²SCAN": {"with_no_vacancy": {"distance_from_the_site_Å": 1.2, "neighbours": {"Mo": {"count": 2, "shortest_Å": 2.47}, "N": {"count": 3, "shortest_Å": 1.44, "mean_Å": 1.47}}, "charge_e": 2.25, "volume_Å³": 1.9, "moment_μB": 0.0}, "at_the_start": {"neighbours": {"Mo": {"count": 1, "shortest_Å": 2.57, "mean_Å": 2.57}, "N": {"count": 3, "shortest_Å": 1.43, "mean_Å": 1.48}}, "charge_e": 2.26, "volume_Å³": 2.0, "moment_μB": 0.0}, "at_the_top": {"neighbours": {"Mo": {"count": 3, "shortest_Å": 2.67, "mean_Å": 2.73}, "N": {"count": 4, "shortest_Å": 1.49, "mean_Å": 1.63}}, "charge_e": 2.22, "volume_Å³": 1.9, "moment_μB": 0.0, "atoms_near": "N -1.47 0.07 -0.25; N 0.72 -1.27 0.39; N 0.94 0.73 -1.01; N -0.26 1.32 1.43; Mo 0.59 2.60 -0.01; Mo 2.00 -1.42 -1.12; Mo -1.86 2.11 0.23; Mo -2.90 -1.23 -0.29; Mo 0.02 1.95 -2.49; Mo 1.29 -2.45 1.78; N 0.98 -1.57 -2.75; N 0.18 -1.34 3.05; N -2.03 -2.07 -1.87; N -1.37 0.62 -3.20"}, "moving_most_across_the_top": "the guest", "at_the_end": {"neighbours": {"Mo": {"count": 2, "shortest_Å": 2.72, "mean_Å": 2.76}, "N": {"count": 4, "shortest_Å": 1.52, "mean_Å": 1.55}}, "charge_e": 2.29, "volume_Å³": 1.5, "moment_μB": 0.0}, "jump_Å": 1.62, "neighbours_left_behind": 2, "other_atoms_that_moved_over_1_Å": ["N 1.1"], "band": [[0.0, 0.0], [0.1, 0.08], [0.4, 0.37], [0.7, 0.13], [1.0, -0.11], [1.0, -0.18], [1.2, -0.25], [1.3, -0.22], [1.3, -0.19], [1.3, -0.26], [1.6, -0.56]], "other_bands'_tops_eV": ["0.37"], "moved_with_spin": false, "rise_in_the_cell's_pressure_from_start_to_top_GPa": 0.08, "estimated_change_at_a_relaxed_volume_eV": {"barrier": 0.0}}, "notes_on_the_results": {"doubts": ["At the end, a host atom lies over 1 Å from its place in the hop of the host's own atom."]}}, {"hop": 3, "cell": 2, "between_sites_of": "Mo", "left_the_site": "With no vacancy beside it, the guest slid 1.1 Å off the site.", "no_binding": "The guest's places with and without the vacancy are 1.1 Å apart, so the difference between two sites might count as binding.", "doubts": ["Some of these results are doubtful; see the notes after them."], "substitution_energy_eV": {"r²SCAN": 0.85, "PBEsol": 1.06, "RPBE": 0.71}, "barrier_of_the_host's_own_atom_eV": {"r²SCAN": 1.79, "PBEsol": 1.87, "RPBE": 1.65}, "vacancy's_formation_energy_with_no_guest_eV": {"r²SCAN": 1.06, "PBEsol": 1.34, "RPBE": 0.83}, "host_settled_by_eV": {"r²SCAN": 0.39}, "in_r²SCAN": {"with_no_vacancy": {"distance_from_the_site_Å": 1.1, "neighbours": {"Mo": {"count": 4, "shortest_Å": 2.12, "mean_Å": 2.42}, "N": {"count": 1, "shortest_Å": 1.4, "mean_Å": 1.4}}, "charge_e": 0.56, "volume_Å³": 7.6, "moment_μB": 0.0, "cell's_moment_μB": 0.3}, "at_the_start": {"neighbours": {"Mo": {"count": 1, "shortest_Å": 2.27, "mean_Å": 2.27}, "N": {"count": 2, "shortest_Å": 1.48, "mean_Å": 1.52}}, "charge_e": 1.36, "volume_Å³": 5.7, "moment_μB": 0.0, "cell's_moment_μB": 0.5, "atoms_near": "N -0.28 -1.31 0.62; N -0.66 0.34 -1.38; Mo 1.04 1.67 1.14; N -0.55 2.45 0.39; N 1.12 -1.62 -1.75; Mo -2.22 -1.09 1.41; Mo -2.58 -0.20 -1.49; N -2.82 0.78 0.92; Mo -0.08 -2.99 -0.74; N 2.41 -1.59 1.20; Mo -0.30 -1.05 -2.99; Mo 0.22 2.87 -1.37; Mo -1.72 2.02 2.02; Mo 2.74 -1.85 -0.76; N 1.73 1.96 -2.32; Mo 3.10 1.17 -1.12; N 1.82 0.78 2.90; Mo 0.86 -2.85 1.87; N 3.04 1.71 0.80"}, "at_the_top": {"neighbours": {"Mo": {"count": 2, "shortest_Å": 2.29, "mean_Å": 2.55}, "N": {"count": 2, "shortest_Å": 1.42, "mean_Å": 1.69}}, "charge_e": 1.04, "volume_Å³": 7.5, "moment_μB": 0.0, "cell's_moment_μB": 0.7}, "moving_most_across_the_top": "the guest", "at_the_end": {"neighbours": {"Mo": {"count": 3, "shortest_Å": 2.47, "mean_Å": 2.63}, "N": {"count": 3, "shortest_Å": 1.46, "mean_Å": 1.48}}, "charge_e": 2.2, "volume_Å³": 2.2, "moment_μB": 0.0, "cell's_moment_μB": 0.3}, "jump_Å": 3.22, "neighbours_left_behind": 3, "other_atoms_that_moved_over_1_Å": ["N 1.0"], "band": [[0.0, 0.0], [0.3, 0.18], [1.5, -0.93], [1.3, -0.52], [1.1, -1.28], [1.2, -0.83], [2.4, -0.95], [3.4, -1.23], [2.9, -1.43], [2.9, -0.63], [3.2, -1.17]], "band's_warnings": ["neb_end_point"], "other_bands'_tops_eV": ["0.37"], "moved_with_spin": false, "rise_in_the_cell's_pressure_from_start_to_top_GPa": 0.03, "estimated_change_at_a_relaxed_volume_eV": {"barrier": 0.0}}, "notes_on_the_results": {"doubts": ["The host settled by 0.4 eV around this guest, so its cell is no longer quite the one that other guests met.", "At the start, a host atom lies over 1 Å from its place in the hop of the host's own atom."]}}, {"hop": 4, "cell": 3, "between_sites_of": "Mo", "no_binding": "The guest's places with and without the vacancy are 1.1 Å apart, so the difference between two sites might count as binding.", "doubts": ["Some of these results are doubtful; see the notes after them."], "substitution_energy_eV": {"r²SCAN": 1.37, "PBEsol": 1.42, "RPBE": 1.11}, "barrier_of_the_host's_own_atom_eV": {"r²SCAN": 1.16, "PBEsol": 1.19, "RPBE": 1.07}, "vacancy's_formation_energy_with_no_guest_eV": {"PBEsol": 1.6, "RPBE": 0.71}, "in_r²SCAN": {"with_no_vacancy": {"distance_from_the_site_Å": 0.8, "neighbours": {"Mo": {"count": 4, "shortest_Å": 2.19, "mean_Å": 2.57}, "N": {"count": 2, "shortest_Å": 1.46, "mean_Å": 1.48}}, "charge_e": 1.24, "volume_Å³": 5.5, "moment_μB": 0.0}, "at_the_start": {"neighbours": {"Mo": {"count": 2, "shortest_Å": 2.65, "mean_Å": 2.72}, "N": {"count": 3, "shortest_Å": 1.44, "mean_Å": 1.46}}, "charge_e": 2.3, "volume_Å³": 1.8, "moment_μB": 0.0, "cell's_moment_μB": 0.5}, "at_the_top": {"neighbours": {"Mo": {"count": 2, "shortest_Å": 2.66, "mean_Å": 2.72}, "N": {"count": 4, "shortest_Å": 1.5, "mean_Å": 1.63}}, "charge_e": 2.25, "volume_Å³": 1.8, "moment_μB": 0.0, "cell's_moment_μB": 0.1}, "moving_most_across_the_top": "N, 2.0 Å from the guest", "at_the_end": {"neighbours": {"Mo": {"count": 1, "shortest_Å": 2.71, "mean_Å": 2.71}, "N": {"count": 4, "shortest_Å": 1.56, "mean_Å": 1.59}}, "charge_e": 2.26, "volume_Å³": 1.7, "moment_μB": 0.0}, "jump_Å": 2.07, "neighbours_left_behind": 3, "other_atoms_that_moved_over_1_Å": ["Mo 1.5", "Mo 1.4"], "band": [[0.0, 0.0], [0.6, 0.34], [0.8, -0.06], [1.2, 0.09], [1.2, -0.15], [1.8, -0.32], [1.9, -0.61], [1.4, 0.05], [1.3, -0.3], [1.3, -0.36], [1.5, 0.23], [1.6, 0.3], [2.1, 0.03]], "band's_warnings": ["neb_end_point"], "moved_with_spin": false, "rise_in_the_cell's_pressure_from_start_to_top_GPa": -0.07, "estimated_change_at_a_relaxed_volume_eV": {"barrier": 0.0}}, "notes_on_the_results": {"doubts": ["Between its ends the band dips 0.6 eV below both, so the barrier isn't that of leaving the lowest state on the way."]}}], "run_times": ["r²SCAN relaxations and elastic bands in our DFT code, for a hop into a vacancy, 8 runs (111 atoms): 52 to 148 s each on one H100.", "searches for lower electronic states, and single points in r²SCAN, PBEsol and RPBE, in our DFT code, 6 runs (111 to 112 atoms): 28 to 104 s each on one H200.", "a search for paths on the learned potential PET-MAD-S 1.6, 4 runs (111 atoms): 610 to 818 s each on 4 vCPUs (AMD EPYC, Intel Xeon).", "searches for lower electronic states, and single points in r²SCAN, PBEsol and RPBE, in our DFT code, 10 runs (111 to 112 atoms): 30 to 161 s each on one H100.", "r²SCAN relaxations in our DFT code, of a guest on the host's site, 4 runs (112 atoms): 245 to 368 s each on 8 vCPUs (AMD EPYC, AMD EPYC 9755).", "r²SCAN relaxation of an element's crystal in our DFT code, 2 runs (1 to 12 atoms): 8 to 9 s each on 8 vCPUs (AMD EPYC).", "PBEsol relaxation of an element's crystal in our DFT code, 2 runs (1 to 12 atoms): 7 s each on 8 vCPUs (AMD EPYC).", "RPBE relaxation of an element's crystal in our DFT code, 2 runs (1 to 12 atoms): 6 to 7 s each on 8 vCPUs (AMD EPYC)."]}